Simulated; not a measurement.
{"formula": "TiCoSi", "space_group": "P-62m", "property": "orbital make-up of the electronic states", "method": {"name": "r²SCAN, with Löwdin's projections of the states", "program": "our DFT code", "known_error": "In our tests on 61 crystals, our DFT code and VASP agreed within 0.05 eV on a centre and 1 point on a share nine times in ten, but another choice of orbitals often changes a share by 10 to 60% of itself, and typically moves a centre by 0.1 eV, or by 0.3 for an early metal's d and 0.7 for a metal's p."}, "notes": ["Our DFT code projects the states on free atoms' orbitals, made orthogonal by Löwdin's method, and our own script averages over energy, so counts and shares are approximate.", "A shell's centre is the mean energy of the middle 80% of its filled states, over all its element's atoms, and its marks are the means around their 10% and 90% points. Its count includes its share of the bonds, so a formally empty shell has one too.", "Energies are from the Fermi level, and states are counted down to −12 eV, or −17 for Ti 3d and Si 3p. A shell may have gaps between its marks, so its centre is a mean and needn't be a level. Weight in a distant band can pull a mark far out, and the centre too.", "Densities of states are of both spins, and are converged to about 5%, except beside narrow peaks and in dips. Those at the Fermi level are averaged over about 0.1 eV, so beside a steep edge they take in its tail.", "The rest of the states lies in shells that aren't named, such as most elements' outer s, or in no orbital, as between the atoms. Most metals' empty p shells aren't projected on, so their neighbours' counts and shares take in part of that weight.", "The remaining notes are on the crystal's structure and ground state.", "A real form can lie above another if it is made at high pressure or temperature. DFT can also misrank two forms, as r²SCAN puts rutile above anatase, and hcp Co above bcc.", "r²SCAN puts the magnetic metals Cr, Fe and Co too low in energy beside many of their compounds, so one that has been made can seem unstable, most of all where that element is among its competing phases.", "r²SCAN can give a metal moments that are too large, or that the real one lacks, and can choose the wrong order."], "caution": "The crystal's structure or ground state is in some doubt; see the notes after the results.", "structure": {"cell": {"a": 6.059, "c": 3.635}, "sites": [["Ti", "3f", 0.4316, 0, 0], ["Co", "3g", 0.7545, 0, 0.5], ["Si", "1a", 0, 0, 0], ["Si", "2d", "1/3", "2/3", 0.5]], "relaxed_in": "r²SCAN", "starting_structure": "a calculated one from the Materials Project"}, "values": {"filled_shells": {"Ti 3d": {"electrons_per_atom": 3.0, "centre_eV": -2.21, "lower_mark_eV": -5.6, "upper_mark_eV": -0.5}, "Co 3d": {"electrons_per_atom": 7.9, "centre_eV": -2.14, "lower_mark_eV": -4.0, "upper_mark_eV": -0.8}, "Si 3p": {"electrons_per_atom": 3.2, "centre_eV": -3.65, "lower_mark_eV": -5.8, "upper_mark_eV": -1.3}}, "states_at_the_fermi_level_per_eV_per_atom": 0.39, "mean_states_per_eV_per_atom_in_ranges_from_the_fermi_level": {"−1.5 to 0 eV": 0.93, "−0.3 to 0 eV": 0.49, "0 to 0.3 eV": 0.46, "0 to 1.5 eV": 0.84}, "shares_at_the_fermi_level_percent": {"Ti 3d": 44, "Co 3d": 42, "Si 3p": 10, "the rest": 4}, "states_at_the_fermi_level_per_eV_per_atom_of_its_element": {"Ti 3d": 0.52, "Co 3d": 0.48, "Si 3p": 0.11}}, "ground_state": {"method": "r²SCAN", "program": "our DFT code", "energy_above_hull_meV_per_atom": 22, "magnetic_order": "antiferromagnetic"}, "notes_on_the_results": {"notes": ["Within 1.5 eV of the Fermi level the density of states, per eV and atom and averaged over about 0.1 eV, is highest (1.50) at −1.25 eV. It stays above half of that from −2.73 to −0.73 eV, which reaches beyond those 1.5 eV. Within 1.5 eV of the Fermi level it is lowest (0.39) at +0.05 eV.", "The remaining notes are on the crystal's structure and ground state.", "The crystal lies 22 meV per atom above another structure of this formula, one from the Materials Project in space group Pnma."]}, "run_times": {"this_property": ["Our DFT code, r²SCAN single point with density of states (18 atoms, 245 k-points, 1,521-point k-mesh for the density of states, spin-polarised): 51 s on 16 vCPUs (AMD EPYC)."]}}